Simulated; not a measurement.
{"formula": "Ca11ZnSb9", "space_group": "Iba2", "property": "band gap", "method": {"name": "HSE06, without phonons or spin–orbit coupling", "program": "dft", "known_error": "In our tests HSE06 closed several narrow gaps, of up to 0.3 eV, and an optical one of 0.75 eV. A zero can also be false where the real crystal has a lower symmetry."}, "structure": {"cell": {"a": 11.77, "b": 12.278, "c": 16.78}, "sites": [["Ca", "4a", 0, 0, 0], ["Ca", "8c", 0.0731, 0.2767, 0.0241], ["Ca", "8c", 0.0905, 0.2709, 0.3451], ["Ca", "8c", 0.1574, 0.1736, 0.6862], ["Ca", "8c", 0.1838, 0.4406, 0.8128], ["Ca", "8c", 0.1844, 0.4454, 0.5562], ["Zn", "4a", 0, 0, 0.2885], ["Sb", "4b", 0, 0.5, 0.4334], ["Sb", "8c", 0.0386, 0.3877, 0.1872], ["Sb", "8c", 0.1287, 0.1179, 0.1817], ["Sb", "8c", 0.1465, 0.1368, 0.8715], ["Sb", "8c", 0.1765, 0.177, 0.5046]], "relaxed_in": "r²SCAN+rVV10", "starting_structure": "a guess, made by putting other elements into another crystal's structure, and relaxing or resizing it with learned potentials"}, "values": {"band_gap_eV": 0.0, "band_gap_with_spin_orbit_eV": null}, "ground_state": {"method": "r²SCAN+rVV10", "program": "dft", "energy_above_hull_meV_per_atom": 0, "band_gap_eV": 0.0, "band_gap_with_spin_orbit_eV": 0.0, "magnetic_order": "none"}, "notes_on_the_results": {"notes": ["HSE06 with spin–orbit coupling wasn't run, since it would probably need more memory than a run is given here.", "The remaining notes are on the crystal's structure and ground state.", "The ground state's Fermi level lies about 0.3 eV below a gap of about 1.2 eV, with 2 holes between them for every 42 atoms."]}, "run_times": {"this_property": ["HSE06 single point with band energies (42 atoms, 4 k-points, bands at 4 k-points): 60 s on 32 vCPUs (Intel Xeon)."]}}